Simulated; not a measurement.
{"formula": "NaCaFeH6", "space_group": "F-43m", "property": "effective masses", "method": {"name": "r²SCAN without spin–orbit coupling or phonons, as the bare bands' conductivity masses, averaged over each edge's carriers at 300 K", "program": "The DFT code and BoltzTraP2 26.3.1"}, "notes": ["The distance to the next band is the least at one k-point, among the states within 0.1 eV of the edge.", "The masses are averaged over magnetic domains.", "The moments are held in their order, which a real crystal may have lost at 300 K. Another order, even of nearly the same energy, can halve or double a heavy mass.", "Values are capped at 50 mₑ. A heavier mass is only rough, and the interpolation's noise can make it far too light.", "The remaining notes are on the crystal's structure and ground state.", "r²SCAN can choose the wrong magnetic order, or give one to a crystal that really has none.", "r²SCAN puts the magnetic metals Cr, Fe and Co too low in energy beside many of their compounds, so this crystal's energy above the hull may be too high."], "caution": "Some of these results are doubtful; see the notes after them.", "values": {"electron_mass_mₑ": 3.1, "electron_density_of_states_mass_mₑ": 4.8, "effective_density_of_conduction_states_at_300_K_per_cm3": 2.6e+20, "distance_to_the_next_conduction_band_of_its_spin_eV": 1.27, "hole_mass_mₑ": "over 50", "hole_density_of_states_mass_mₑ": 45, "effective_density_of_valence_states_at_300_K_per_cm3": 7.6e+21, "distance_to_the_next_valence_band_of_its_spin_eV": 0.0}, "structure": {"cell": {"a": 7.029}, "sites": [["Na", "4a", 0, 0, 0], ["Ca", "4b", 0.5, 0.5, 0.5], ["Fe", "4c", 0.25, 0.25, 0.25], ["H", "24g", 0.0251, 0.25, 0.25]], "relaxed_in": "r²SCAN", "starting_structure": "a calculated one, made by putting other elements into a structure from the Materials Project or the Crystallography Open Database and relaxing it with the learned potential PET-OMat"}, "ground_state": {"method": "r²SCAN", "program": "dft", "energy_above_hull_meV_per_atom": 45, "magnetic_order": "antiferromagnetic"}, "notes_on_the_results": {"notes": ["Holes: 62 mₑ in all directions. Their density-of-states mass, with all bands and valleys, is 45.3 mₑ. Two bands of one spin meet at the edge, to within 5 meV.", "The gap of these bands, 1.00 eV, is well under HSE06's, 3.29, but HSE06 can overstate the gaps of such compounds, so either may be the nearer.", "The magnetic cell is twice as large as the crystal's primitive cell. That folds the bands, so the next band can be the same one, brought from another wavevector.", "The remaining notes are on the crystal's structure and ground state.", "In its magnetic order, a distortion strains the crystal by up to 2.3% and shifts atoms by up to 0.04 Å, which is averaged out in the structure that is given.", "Without a U, the gap in r²SCAN of a compound with moments on an open d shell can be several times too narrow."], "on_the_method": {"known_error": "We have no test on magnets or on bands as narrow as its electrons' and holes', whose masses depend strongly on the functional, and whose real carriers often hop as small polarons."}}, "run_times": {"this_property": ["r²SCAN single point with band energies, 5 runs (18 atoms, 216 k-points, spin-polarised): from 13 s (bands at 41 k-points) to 65 s (bands at 320 k-points) on 16 vCPUs (Intel Xeon), summing to 2.9 min.", "r²SCAN single point with band energies (18 atoms, 216 k-points, bands at 2 k-points, spin-polarised): 33 s on 4 vCPUs (Intel Xeon).", "BoltzTraP2, band interpolation and Boltzmann transport (18 atoms, 6 bands, 141 irreducible k-points): 3 s on 4 vCPUs (AMD EPYC).", "Together these used 49 vCPU-minutes."]}}